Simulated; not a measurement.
{"series": "dissociative adsorption, as the face changes (reaction: H₂S(g) → SH* + H*; crystal: InAs; cover of the other sites: none)", "what_changes": "the face", "about": "These values are gathered from the members' own records, and the series may have further members that aren't given here. A pair of members is compared in the methods that have both. The methods disagree on it if two put it in opposite orders, each by more than any stated margin, and it's otherwise too close to tell if one is within that margin. Signs are counted likewise. A percentage is null where the mean size is within the margin. Agreement between methods doesn't show that they're right.", "quantities": [{"quantity": "the barrier from the lowest earlier minimum on the surface to the saddle, in eV"}, {"quantity": "the largest rise on the whole way from the reactants to the products, any desorption included, in eV"}, {"quantity": "the saddle's energy from the gas, in eV", "methods_and_checks": ["Plane-wave PAW DFT on slabs in the DFT code, with no zero-point terms. A learned potential proposed the structures, r²SCAN+rVV10 converged them, and any other method is a single point on those. This sort of step missed our check against measurements. Against 3 measured activation energies of hydrides' and HCl's sticking on Si(001) and Ge(001), with zero-point terms added and the lowest of our mechanisms for each, r²SCAN+rVV10 was off by 0.33 eV on average (98% of their mean size), and too low in each. On the same structures the error was 0.26 eV (77%) in HSE06-D3(BJ), 0.21 eV (62%) in rev-vdW-DF2, 0.19 eV (57%) in RPBE. An apparent activation energy of sticking is only a rough measure of the saddle's energy from the gas. RPBE has no dispersion term, so can put a state that dispersion binds, as it does a large adsorbed molecule, far too high. The methods' agreement is therefore also counted without it."], "members": [{"member": "(001)-β2(2×4), at the two atoms of one dimer (bare As and bare As)", "note": "Its own record lists a doubt. Its barrier is out of a deeper well, in which a bond has already changed. ", "r²SCAN+rVV10": 0.56, "HSE06-D3(BJ)": 0.57, "rev-vdW-DF2": 0.52, "RPBE": 0.96}, {"member": "(110), at two bonded surface atoms (bare In and bare As)", "r²SCAN+rVV10": 0.18, "HSE06-D3(BJ)": 0.18, "rev-vdW-DF2": 0.29, "RPBE": 0.7, "ωB97M-V": 0.47}, {"member": "(111)B-2×2, at two atoms of one trimer (bare As and bare As)", "note": "Its own record lists a doubt. ", "r²SCAN+rVV10": 1.36, "HSE06-D3(BJ)": 1.4, "rev-vdW-DF2": 1.25, "RPBE": 1.55, "ωB97M-V": 1.77}], "agreement": {"margin": 0.03, "all methods but RPBE": {"on_each_member's_sign": {"agree": 3, "disagree": 0}, "on_each_pair's_order": {"agree": 3, "disagree": 0}}, "all methods": {"on_each_member's_sign": {"agree": 3, "disagree": 0}, "on_each_pair's_order": {"agree": 3, "disagree": 0}}, "HSE06-D3(BJ) against r²SCAN+rVV10": {"on_each_member's_sign": {"agree": 3, "disagree": 0}, "on_each_pair's_order": {"agree": 3, "disagree": 0}, "mean_difference": 0.0167, "mean_absolute_difference_as_percent_of_the_mean_size": 2.4, "mean_absolute_difference_in_changes_between_members_as_percent_of_their_mean_size": 3.4}, "rev-vdW-DF2 against r²SCAN+rVV10": {"on_each_member's_sign": {"agree": 3, "disagree": 0}, "on_each_pair's_order": {"agree": 3, "disagree": 0}, "mean_difference": -0.0133, "mean_absolute_difference_as_percent_of_the_mean_size": 12.4, "mean_absolute_difference_in_changes_between_members_as_percent_of_their_mean_size": 18.6}, "ωB97M-V against r²SCAN+rVV10": {"on_each_member's_sign": {"agree": 2, "disagree": 0}, "on_each_pair's_order": {"agree": 1, "disagree": 0}, "mean_difference": 0.35, "mean_absolute_difference_as_percent_of_the_mean_size": 45.5, "mean_absolute_difference_in_changes_between_members_as_percent_of_their_mean_size": 10.2}, "RPBE against r²SCAN+rVV10": {"on_each_member's_sign": {"agree": 3, "disagree": 0}, "on_each_pair's_order": {"agree": 3, "disagree": 0}, "mean_difference": 0.37, "mean_absolute_difference_as_percent_of_the_mean_size": 52.9, "mean_absolute_difference_in_changes_between_members_as_percent_of_their_mean_size": 28.0}}}, {"quantity": "the adsorption energy, in eV", "methods_and_checks": ["Plane-wave PAW DFT on slabs in the DFT code, with no zero-point terms. A learned potential proposed the structures, r²SCAN+rVV10 converged them, and any other method is a single point on those. This sort of step missed our check against measurements. Against 3 measured activation energies of hydrides' and HCl's sticking on Si(001) and Ge(001), with zero-point terms added and the lowest of our mechanisms for each, r²SCAN+rVV10 was off by 0.33 eV on average (98% of their mean size), and too low in each. On the same structures the error was 0.26 eV (77%) in HSE06-D3(BJ), 0.21 eV (62%) in rev-vdW-DF2, 0.19 eV (57%) in RPBE. An apparent activation energy of sticking is only a rough measure of the saddle's energy from the gas. RPBE has no dispersion term, so can put a state that dispersion binds, as it does a large adsorbed molecule, far too high. The methods' agreement is therefore also counted without it."], "members": [{"member": "(001)-β2(2×4), at the two atoms of one dimer (bare As and bare As)", "note": "Its own record lists a doubt. Its barrier is out of a deeper well, in which a bond has already changed. ", "r²SCAN+rVV10": -0.69, "HSE06-D3(BJ)": -0.76, "rev-vdW-DF2": -0.56, "RPBE": -0.15}, {"member": "(110), at two bonded surface atoms (bare In and bare As)", "r²SCAN+rVV10": -0.79, "HSE06-D3(BJ)": -0.88, "rev-vdW-DF2": -0.69, "RPBE": -0.25, "ωB97M-V": -0.72}, {"member": "(111)B-2×2, at two atoms of one trimer (bare As and bare As)", "note": "Its own record lists a doubt. ", "r²SCAN+rVV10": -0.24, "HSE06-D3(BJ)": -0.33, "rev-vdW-DF2": -0.21, "RPBE": 0.16, "ωB97M-V": -0.27}], "agreement": {"margin": 0.03, "all methods but RPBE": {"on_each_member's_sign": {"agree": 3, "disagree": 0}, "on_each_pair's_order": {"agree": 3, "disagree": 0}}, "all methods": {"on_each_member's_sign": {"agree": 2, "disagree": 1}, "on_each_pair's_order": {"agree": 3, "disagree": 0}}, "HSE06-D3(BJ) against r²SCAN+rVV10": {"on_each_member's_sign": {"agree": 3, "disagree": 0}, "on_each_pair's_order": {"agree": 3, "disagree": 0}, "mean_difference": -0.0833, "mean_absolute_difference_as_percent_of_the_mean_size": 14.5, "mean_absolute_difference_in_changes_between_members_as_percent_of_their_mean_size": 3.6}, "rev-vdW-DF2 against r²SCAN+rVV10": {"on_each_member's_sign": {"agree": 3, "disagree": 0}, "on_each_pair's_order": {"agree": 3, "disagree": 0}, "mean_difference": 0.0867, "mean_absolute_difference_as_percent_of_the_mean_size": 15.1, "mean_absolute_difference_in_changes_between_members_as_percent_of_their_mean_size": 18.2}, "ωB97M-V against r²SCAN+rVV10": {"on_each_member's_sign": {"agree": 2, "disagree": 0}, "on_each_pair's_order": {"agree": 1, "disagree": 0}, "mean_difference": 0.02, "mean_absolute_difference_as_percent_of_the_mean_size": 9.7, "mean_absolute_difference_in_changes_between_members_as_percent_of_their_mean_size": 18.2}, "RPBE against r²SCAN+rVV10": {"on_each_member's_sign": {"agree": 2, "disagree": 1}, "on_each_pair's_order": {"agree": 3, "disagree": 0}, "mean_difference": 0.493, "mean_absolute_difference_as_percent_of_the_mean_size": 86.0, "mean_absolute_difference_in_changes_between_members_as_percent_of_their_mean_size": 25.5}}}, {"quantity": "the reaction energy, in eV", "methods_and_checks": ["Plane-wave PAW DFT on slabs in the DFT code, with no zero-point terms. A learned potential proposed the structures, r²SCAN+rVV10 converged them, and any other method is a single point on those. This sort of step missed our check against measurements. Against 3 measured activation energies of hydrides' and HCl's sticking on Si(001) and Ge(001), with zero-point terms added and the lowest of our mechanisms for each, r²SCAN+rVV10 was off by 0.33 eV on average (98% of their mean size), and too low in each. On the same structures the error was 0.26 eV (77%) in HSE06-D3(BJ), 0.21 eV (62%) in rev-vdW-DF2, 0.19 eV (57%) in RPBE. An apparent activation energy of sticking is only a rough measure of the saddle's energy from the gas. RPBE has no dispersion term, so can put a state that dispersion binds, as it does a large adsorbed molecule, far too high. The methods' agreement is therefore also counted without it."], "members": [{"member": "(001)-β2(2×4), at the two atoms of one dimer (bare As and bare As)", "note": "Its own record lists a doubt. Its barrier is out of a deeper well, in which a bond has already changed. ", "r²SCAN+rVV10": -0.46, "HSE06-D3(BJ)": -0.56, "rev-vdW-DF2": -0.33, "RPBE": 0.14}, {"member": "(110), at two bonded surface atoms (bare In and bare As)", "r²SCAN+rVV10": -0.83, "HSE06-D3(BJ)": -0.92, "rev-vdW-DF2": -0.68, "RPBE": -0.29, "ωB97M-V": -0.85}, {"member": "(111)B-2×2, at two atoms of one trimer (bare As and bare As)", "note": "Its own record lists a doubt. ", "r²SCAN+rVV10": -0.2, "HSE06-D3(BJ)": -0.32, "rev-vdW-DF2": -0.15, "RPBE": 0.32, "ωB97M-V": -0.27}], "agreement": {"margin": 0.03, "all methods but RPBE": {"on_each_member's_sign": {"agree": 3, "disagree": 0}, "on_each_pair's_order": {"agree": 3, "disagree": 0}}, "all methods": {"on_each_member's_sign": {"agree": 1, "disagree": 2}, "on_each_pair's_order": {"agree": 3, "disagree": 0}}, "HSE06-D3(BJ) against r²SCAN+rVV10": {"on_each_member's_sign": {"agree": 3, "disagree": 0}, "on_each_pair's_order": {"agree": 3, "disagree": 0}, "mean_difference": -0.103, "mean_absolute_difference_as_percent_of_the_mean_size": 20.8, "mean_absolute_difference_in_changes_between_members_as_percent_of_their_mean_size": 4.8}, "rev-vdW-DF2 against r²SCAN+rVV10": {"on_each_member's_sign": {"agree": 3, "disagree": 0}, "on_each_pair's_order": {"agree": 3, "disagree": 0}, "mean_difference": 0.11, "mean_absolute_difference_as_percent_of_the_mean_size": 22.1, "mean_absolute_difference_in_changes_between_members_as_percent_of_their_mean_size": 15.9}, "ωB97M-V against r²SCAN+rVV10": {"on_each_member's_sign": {"agree": 2, "disagree": 0}, "on_each_pair's_order": {"agree": 1, "disagree": 0}, "mean_difference": -0.045, "mean_absolute_difference_as_percent_of_the_mean_size": 8.7, "mean_absolute_difference_in_changes_between_members_as_percent_of_their_mean_size": 7.9}, "RPBE against r²SCAN+rVV10": {"on_each_member's_sign": {"agree": 1, "disagree": 2}, "on_each_pair's_order": {"agree": 3, "disagree": 0}, "mean_difference": 0.553, "mean_absolute_difference_as_percent_of_the_mean_size": 111.4, "mean_absolute_difference_in_changes_between_members_as_percent_of_their_mean_size": 12.7}}}]}